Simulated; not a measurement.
{"material": "amorphous SiO₂/largely crystalline HfO₂ with an oxide layer of 75% B and 25% In", "family": "dipole layers between amorphous silica and largely crystalline hafnia", "design": {"dopant": "B", "codopant": "In", "share": 25}, "added_cations_1e14_per_cm2": {"B": 5.44, "In": 1.81}, "method": "Learned potentials made this structure. NEP89 quenched the two films, and PET-MAD relaxed them, and then, with every mass set to 25 u, melted the middle of the stack at 5000 K, held it at 3200 K for 4.5 ps, cooled it to 1400 K in 9 ps and then to 100 K, and relaxed it. r²SCAN at 500 eV (PAW, Γ point, dipole correction) then relaxed it for up to 12 steps, towards 0.12 eV/Å. Atoms tagged 0 stayed where the potentials put them, and those tagged 2 moved as one body. The undoped stacks' and crystalline oxides' values were calculated beforehand in the DFT code, with the same PAW files. A threshold shift is the vacuum step of a blank, which is the same stack with a layer of HfO₂, less this stack's.", "check_against_measurements": "This method missed its check: for six elements, differences between mean shifts were 0.32 V off, where 0.25 was allowed and predicting no change gives 0.44. That supports a large change's direction, and not its size. The other quantities are unchecked. No measured shift was compared for B. No measured shift was compared for In.", "limits": "There is no silicon channel, gate metal or fixed charge, and the layer was put at the interface by hand. The potentials have no explicit long-range electrostatics. PET-MAD's energies favour large dipoles more than r²SCAN's do, so it probably exaggerates differences between layers. The slab's free faces can set its gap. The melt's height is fixed by an assumed volume for each oxide, which the added thickness mostly repeats.", "note": "This is one small glass. Its step scatters from glass to glass by 0.6 to 1.2 V, depending on the layer, so only the mean of many is a prediction. A state's shares are as the DFT code divides it among the atoms, and another division would give other shares.", "zero_of_the_shifts": "The blank only adds HfO₂ to HfO₂, which should shift nothing, yet its vacuum step lies 0.26 ± 0.05 V from that of the stack with no layer, for an unknown cause. So the zero of these shifts is unsure by about that much, and those from the blank were mostly more negative than the measured ones. This layer's mean shift is negative from the blank and positive from the stack with no layer, so the calculation doesn't show which way it moves a threshold.", "threshold_shift_of_all_cells_V": {"mean": -0.153, "standard_error": 0.076, "cells": 126, "mean_from_the_stack_with_no_layer": 0.111}, "r2SCAN": {"vacuum_step_hafnia_less_silica_eV": -0.845, "slab_gap_eV": 3.378, "highest_filled_state_shares": {"O": 0.94, "Si": 0.0, "Hf": 0.04, "B": 0.0, "In": 0.02}, "lowest_empty_state_shares": {"O": 0.56, "Si": 0.08, "Hf": 0.02, "B": 0.0, "In": 0.34}, "threshold_shift_V": -0.45, "largest_force_left_eV_per_angstrom": 0.092, "dopants": {"B": {"effective_coordination_number": 2.94, "oxygen_bond_angstrom": 1.371, "share_of_its_oxygens_on_Si": 0.25, "share_of_its_oxygens_on_Hf": 0.56}, "In": {"effective_coordination_number": 4.05, "oxygen_bond_angstrom": 2.06, "share_of_its_oxygens_on_Si": 0.44, "share_of_its_oxygens_on_Hf": 0.44}}, "Si_O_Si_bridges": 43, "oxygens_on_one_Si": 10, "O_O_bonds": 0}, "structure_from_the_learned_potentials": {"cell_angstrom": [10.5, 10.5, 29.0], "elements": "O O Si O O O O Si O O O Si O O O Si O Si Si O O O O O O O Si O Si Si O O O Si O O Si O Si O Si O O O O Si O O Si O Si O O O O Si O O Si O O Si Si O O Si Si O Si Si O O O O Hf O O O O O O O O O Hf Hf O Hf Hf O O Hf O Hf O O O Hf O Hf Hf O O O O O O Hf Hf O O O Hf Hf O O Hf O Hf O O Hf O O O Hf O O O O Hf Hf O Hf O O O Hf O O O O Hf Hf B O O O O O B B O O O O In O B O In O B B", "tags": "10001001100001100100101100100110101011111001100111110011100001001111001122121112221222121112211211212121222122111212121122221221111222112111212111111111111111111111", "positions_angstrom": [[6.339, 9.037, 10.03], [10.329, 9.98, 5.572], [3.38, 1.358, 6.275], [6.757, 5.049, 8.469], [0.92, 9.32, 9.894], [6.169, 8.656, 5.772], [4.841, 9.188, 7.954], [5.115, 1.058, 13.655], [4.946, 7.519, 13.079], [3.032, 5.545, 5.347], [8.821, 7.913, 5.648], [7.364, 7.682, 6.315], [7.902, 3.769, 6.5], [8.386, 7.415, 10.378], [3.216, 2.046, 10.481], [0.332, 0.782, 6.391], [10.494, 8.426, 7.68], [4.233, 2.075, 9.242], [10.331, 9.633, 8.77], [9.469, 2.91, 8.496], [9.553, 4.017, 11.043], [4.723, 3.605, 9.096], [4.792, 6.21, 9.819], [5.332, 0.893, 9.524], [10.488, 4.592, 6.792], [1.016, 7.548, 5.381], [10.354, 3.361, 9.797], [3.54, 8.05, 6.01], [9.413, 3.357, 6.936], [5.921, 8.804, 13.132], [2.821, 4.387, 14.543], [0.295, 0.471, 7.994], [0.624, 2.072, 10.423], [10.304, 8.426, 6.05], [5.387, 10.244, 12.663], [1.853, 0.997, 5.955], [2.163, 9.288, 10.915], [7.292, 8.059, 12.652], [2.302, 4.142, 13.07], [9.73, 4.561, 20.005], [1.907, 1.697, 11.347], [9.912, 2.078, 6.068], [6.963, 6.157, 6.012], [6.133, 4.356, 11.104], [0.889, 4.529, 9.269], [3.625, 4.202, 6.113], [1.872, 6.428, 7.513], [3.778, 1.147, 14.482], [7.721, 8.49, 9.358], [3.669, 9.399, 10.234], [5.618, 4.848, 9.615], [1.955, 0.146, 11.806], [3.558, 1.579, 7.882], [3.666, 2.724, 5.424], [1.002, 5.016, 12.606], [5.022, 9.793, 9.431], [5.317, 2.404, 12.76], [4.324, 0.111, 5.808], [2.386, 6.914, 6.029], [5.187, 4.408, 6.481], [7.48, 7.823, 7.915], [8.675, 7.505, 11.965], [4.714, 9.126, 6.353], [2.556, 3.998, 7.337], [9.891, 8.443, 12.398], [9.881, 4.698, 12.485], [5.281, 3.986, 12.424], [1.956, 2.614, 12.676], [6.7, 4.818, 6.858], [1.29, 4.928, 7.748], [8.944, 6.026, 12.563], [8.793, 9.716, 9.263], [6.387, 5.718, 23.589], [1.137, 8.472, 21.828], [2.549, 3.344, 18.426], [1.129, 5.744, 21.637], [9.804, 1.889, 19.895], [5.039, 6.182, 15.887], [9.168, 9.182, 14.538], [4.641, 8.474, 21.816], [4.64, 0.499, 21.631], [6.388, 0.468, 23.584], [9.727, 7.071, 19.344], [2.885, 5.72, 23.582], [9.89, 9.592, 22.126], [8.135, 1.755, 23.221], [3.244, 2.6, 16.68], [8.136, 7.004, 23.218], [4.318, 4.271, 15.908], [2.756, 1.671, 19.555], [7.3, 10.255, 16.562], [4.637, 1.757, 23.215], [4.636, 3.223, 21.826], [4.607, 0.586, 19.483], [6.43, 4.552, 20.013], [9.887, 8.157, 23.653], [1.948, 9.794, 17.961], [8.389, 0.431, 19.463], [6.385, 8.159, 23.64], [4.879, 5.613, 19.506], [4.637, 7.009, 23.21], [4.655, 0.23, 17.398], [6.385, 2.909, 23.65], [2.232, 7.534, 18.946], [1.133, 3.22, 21.825], [9.884, 5.715, 23.589], [8.143, 8.469, 21.828], [2.986, 0.496, 16.238], [9.882, 4.339, 22.118], [9.884, 2.907, 23.646], [7.957, 5.831, 15.576], [0.864, 2.154, 17.91], [8.035, 6.056, 19.551], [2.884, 4.34, 22.118], [9.944, 9.778, 20.129], [2.89, 8.158, 23.639], [0.878, 0.601, 19.338], [9.89, 0.466, 23.597], [0.916, 6.1, 19.539], [0.954, 4.667, 18.131], [2.884, 2.908, 23.645], [2.89, 9.591, 22.114], [8.142, 0.493, 21.64], [4.638, 5.744, 21.633], [6.28, 6.965, 19.18], [1.135, 1.755, 23.217], [2.891, 0.467, 23.582], [3.688, 4.591, 12.137], [9.451, 3.771, 13.713], [7.991, 2.047, 18.099], [6.36, 6.487, 14.637], [6.387, 4.34, 22.12], [8.133, 3.216, 21.826], [1.134, 7.006, 23.217], [6.28, 0.779, 14.808], [6.455, 10.206, 19.846], [8.134, 5.743, 21.636], [9.714, 3.28, 18.396], [1.113, 0.076, 15.417], [3.031, 9.557, 19.964], [1.132, 0.497, 21.636], [6.284, 8.867, 14.778], [6.394, 9.592, 22.115], [6.276, 1.688, 17.109], [8.482, 4.953, 16.445], [8.354, 4.996, 17.81], [2.194, 7.872, 11.656], [5.381, 2.228, 18.809], [9.117, 1.789, 14.948], [5.978, 3.247, 15.993], [1.681, 9.371, 14.925], [2.415, 8.884, 18.899], [9.274, 3.846, 16.107], [0.952, 8.545, 14.135], [9.74, 0.038, 17.96], [4.068, 4.758, 17.846], [9.549, 0.081, 15.974], [5.805, 4.833, 13.679], [10.154, 8.755, 13.738], [2.879, 4.709, 20.029], [3.81, 6.757, 11.472], [2.967, 9.2, 15.285], [6.664, 10.069, 15.402], [9.288, 3.082, 14.887]]}, "structure_after_r2SCAN": {"cell_angstrom": [10.5, 10.5, 29.0], "elements": "O O Si O O O O Si O O O Si O O O Si O Si Si O O O O O O O Si O Si Si O O O Si O O Si O Si O Si O O O O Si O O Si O Si O O O O Si O O Si O O Si Si O O Si Si O Si Si O O O O Hf O O O O O O O O O Hf Hf O Hf Hf O O Hf O Hf O O O Hf O Hf Hf O O O O O O Hf Hf O O O Hf Hf O O Hf O Hf O O Hf O O O Hf O O O O Hf Hf O Hf O O O Hf O O O O Hf Hf B O O O O O B B O O O O In O B O In O B B", "tags": "10001001100001100100101100100110101011111001100111110011100001001111001122121112221222121112211211212121222122111212121122221221111222112111212111111111111111111111", "positions_angstrom": [[6.337, 9.046, 10.022], [10.329, 9.98, 5.572], [3.38, 1.358, 6.275], [6.757, 5.049, 8.469], [0.921, 9.32, 9.887], [6.169, 8.656, 5.772], [4.841, 9.188, 7.954], [5.117, 1.083, 13.667], [4.928, 7.554, 13.076], [3.032, 5.545, 5.347], [8.821, 7.913, 5.648], [7.364, 7.682, 6.315], [7.902, 3.769, 6.5], [8.379, 7.426, 10.369], [3.203, 2.051, 10.468], [0.332, 0.782, 6.391], [10.494, 8.426, 7.68], [4.232, 2.078, 9.244], [10.331, 9.633, 8.77], [9.469, 2.91, 8.496], [9.548, 4.049, 11.043], [4.723, 3.605, 9.096], [4.785, 6.207, 9.824], [5.335, 0.9, 9.518], [10.488, 4.592, 6.792], [1.016, 7.548, 5.381], [10.345, 3.376, 9.803], [3.54, 8.05, 6.01], [9.413, 3.357, 6.936], [5.916, 8.831, 13.123], [2.798, 4.383, 14.535], [0.295, 0.471, 7.994], [0.61, 2.085, 10.427], [10.304, 8.426, 6.05], [5.378, 10.274, 12.666], [1.853, 0.997, 5.955], [2.16, 9.296, 10.913], [7.276, 8.091, 12.63], [2.309, 4.146, 13.054], [9.646, 4.597, 20.022], [1.898, 1.705, 11.339], [9.912, 2.078, 6.068], [6.963, 6.157, 6.012], [6.142, 4.359, 11.102], [0.889, 4.531, 9.266], [3.625, 4.202, 6.113], [1.872, 6.428, 7.513], [3.793, 1.171, 14.515], [7.717, 8.5, 9.353], [3.666, 9.419, 10.229], [5.617, 4.849, 9.618], [1.945, 0.156, 11.793], [3.558, 1.579, 7.882], [3.666, 2.724, 5.424], [1.028, 5.03, 12.566], [5.02, 9.801, 9.43], [5.316, 2.432, 12.776], [4.324, 0.111, 5.808], [2.386, 6.914, 6.029], [5.187, 4.408, 6.481], [7.48, 7.823, 7.915], [8.67, 7.561, 11.953], [4.714, 9.126, 6.353], [2.556, 3.998, 7.337], [9.828, 8.587, 12.346], [9.902, 4.747, 12.476], [5.295, 4.012, 12.435], [1.965, 2.618, 12.669], [6.7, 4.818, 6.858], [1.29, 4.928, 7.748], [9.018, 6.105, 12.554], [8.789, 9.725, 9.245], [6.298, 5.764, 23.61], [1.048, 8.518, 21.85], [2.469, 3.384, 18.456], [1.039, 5.79, 21.658], [9.727, 1.927, 19.908], [4.96, 6.187, 15.893], [9.13, 9.304, 14.506], [4.552, 8.52, 21.838], [4.55, 0.545, 21.653], [6.298, 0.514, 23.606], [9.641, 7.097, 19.365], [2.795, 5.765, 23.604], [9.8, 9.638, 22.147], [8.046, 1.801, 23.243], [3.176, 2.616, 16.705], [8.046, 7.05, 23.24], [4.252, 4.274, 15.948], [2.691, 1.713, 19.576], [7.27, 10.256, 16.578], [4.548, 1.803, 23.237], [4.546, 3.268, 21.848], [4.531, 0.622, 19.505], [6.336, 4.592, 20.028], [9.797, 8.203, 23.675], [1.907, 9.826, 17.948], [8.318, 0.464, 19.483], [6.295, 8.205, 23.662], [4.796, 5.659, 19.533], [4.547, 7.055, 23.232], [4.608, 0.239, 17.418], [6.295, 2.955, 23.671], [2.133, 7.572, 18.967], [1.043, 3.266, 21.847], [9.795, 5.761, 23.61], [8.054, 8.515, 21.85], [2.947, 0.522, 16.266], [9.793, 4.385, 22.14], [9.794, 2.953, 23.668], [7.898, 5.875, 15.593], [0.794, 2.191, 17.938], [7.953, 6.086, 19.571], [2.794, 4.386, 22.14], [9.861, 9.819, 20.144], [2.801, 8.204, 23.661], [0.8, 0.635, 19.356], [9.801, 0.512, 23.619], [0.823, 6.121, 19.562], [0.874, 4.702, 18.149], [2.795, 2.954, 23.667], [2.8, 9.637, 22.136], [8.053, 0.539, 21.662], [4.549, 5.79, 21.654], [6.205, 6.994, 19.182], [1.046, 1.801, 23.239], [2.802, 0.513, 23.604], [3.699, 4.594, 12.138], [9.468, 3.858, 13.726], [7.929, 2.06, 18.092], [6.292, 6.533, 14.677], [6.298, 4.386, 22.142], [8.044, 3.262, 21.847], [1.044, 7.052, 23.239], [6.288, 0.796, 14.806], [6.375, 10.252, 19.873], [8.045, 5.789, 21.658], [9.638, 3.315, 18.409], [1.08, 0.149, 15.413], [2.937, 9.594, 19.974], [1.043, 0.543, 21.658], [6.265, 8.884, 14.774], [6.304, 9.638, 22.136], [6.216, 1.698, 17.117], [8.424, 4.994, 16.459], [8.28, 5.028, 17.822], [2.193, 7.88, 11.648], [5.318, 2.245, 18.808], [9.084, 1.856, 14.92], [5.918, 3.273, 16.027], [1.641, 9.454, 14.886], [2.338, 8.914, 18.903], [9.223, 3.895, 16.113], [0.908, 8.662, 14.061], [9.699, 0.078, 17.978], [3.997, 4.776, 17.873], [9.523, 0.17, 15.987], [5.817, 4.877, 13.674], [10.105, 8.889, 13.69], [2.782, 4.752, 20.044], [3.806, 6.758, 11.485], [2.921, 9.248, 15.254], [6.651, 10.083, 15.408], [9.263, 3.152, 14.886]]}, "run_times": ["melt and quench of 2 cells with the learned potential PET-MAD, 64 runs (164 atoms): 2,029 to 5,369 s each on 4 vCPUs (AMD EPYC, Intel Xeon).", "r²SCAN relaxation, 127 runs (164 atoms): 110 to 740 s each on 16 vCPUs (AMD EPYC, Intel Xeon).", "HSE06 single point, 4 runs (164 atoms): 589 to 679 s each on 16 vCPUs (AMD EPYC)."]}